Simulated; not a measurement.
{"material": "amorphous Ta₇₄Zr₂₆ oxide", "nominal_atomic_percent": {"O": 70.33, "Ta": 21.96, "Zr": 7.72}, "how_its_cells_were_made": "The learned potential PET-MAD-S 1.6 cooled 6 melts of about 100 atoms (starting temperature 4100 to 4500 K) at 91 to 99 K/ps, with its pressure corrected to DFT's, to 45% of their starting temperature, and then to 300 K in a few ps. VASP, in r²SCAN+rVV10 without spin, then relaxed each glass's atoms and volume at 0 K. Springs kept the hot anions from pairing. So fast a quench leaves more disorder than a real glass has, and the composition may really crystallise or unmix.", "cell": "Number 1 of 6. One cell's values scatter about the glass's.", "atoms_in_the_cell": {"O": 71, "Ta": 22, "Zr": 8}, "structure": {"method": "A learned potential's quench, last relaxed in r²SCAN+rVV10 by our DFT code.", "cubic_cell_side_angstrom": 10.855, "positions_angstrom": {"O": [[9.35, 9.97, 1.49], [3.05, 1.11, 2.92], [3.95, 3.96, 3.1], [8.79, 7.47, 1.77], [7.2, 8.33, 3.71], [2.52, 2.25, 5.25], [5.51, 8.84, 5.76], [6.79, 1.63, 10.6], [3.41, 3.1, 10.58], [6.9, 10.59, 1.91], [4.59, 5.2, 0.79], [7.81, 9.76, 10.39], [7.53, 10.76, 4.8], [1.83, 10.43, 6.71], [9.56, 2.1, 0.57], [8.65, 1.25, 2.64], [10.54, 2.15, 7.8], [4.58, 10.77, 4.71], [5.51, 6.21, 4.45], [4.19, 10.38, 7.26], [0.36, 6.92, 6.32], [1.78, 3.98, 6.87], [7.33, 3.99, 7.34], [6.5, 6.4, 1.73], [8.58, 4.84, 0.8], [2.19, 9.07, 9.09], [6.27, 6.44, 7.05], [9.79, 8.71, 9.0], [10.44, 5.84, 2.8], [9.3, 0.63, 9.64], [10.69, 1.8, 5.08], [9.12, 3.49, 9.18], [3.15, 7.72, 6.04], [1.07, 3.31, 3.23], [7.94, 1.19, 7.4], [1.03, 2.15, 0.94], [4.15, 0.31, 9.75], [2.9, 1.86, 8.01], [7.63, 7.12, 10.22], [1.81, 6.14, 8.55], [1.69, 5.23, 4.72], [6.85, 4.32, 2.98], [8.08, 2.68, 5.33], [9.92, 10.26, 6.73], [2.07, 9.98, 1.29], [9.99, 9.44, 3.9], [6.01, 1.76, 3.52], [2.15, 6.95, 0.1], [4.5, 5.79, 9.23], [4.19, 4.7, 6.72], [1.96, 9.74, 4.38], [7.09, 9.74, 7.74], [0.96, 3.83, 9.73], [4.78, 8.0, 0.02], [5.25, 1.92, 6.26], [9.28, 3.62, 2.95], [8.34, 5.92, 4.53], [1.32, 7.88, 2.59], [4.72, 1.71, 1.24], [10.07, 4.25, 6.01], [4.53, 9.48, 2.38], [8.41, 7.8, 6.16], [0.35, 0.5, 2.92], [1.16, 0.76, 9.49], [2.0, 4.65, 1.25], [0.11, 8.72, 0.35], [6.77, 4.98, 9.68], [10.09, 6.54, 10.34], [3.57, 6.71, 2.68], [5.14, 3.04, 8.62], [9.1, 5.9, 7.97]], "Ta": [[8.73, 5.27, 9.83], [10.56, 2.18, 2.33], [0.92, 3.39, 5.26], [8.81, 10.22, 8.22], [10.84, 2.27, 9.75], [5.78, 6.47, 10.76], [8.16, 0.61, 0.5], [3.36, 9.55, 5.67], [5.76, 4.88, 7.95], [8.85, 2.83, 7.15], [2.6, 10.82, 8.54], [6.63, 7.43, 5.4], [0.48, 9.5, 2.11], [8.12, 9.85, 3.3], [8.61, 5.65, 2.58], [5.07, 5.41, 2.78], [4.75, 0.43, 2.82], [9.02, 8.33, 0.1], [7.61, 2.67, 3.6], [9.5, 6.24, 6.2], [3.66, 2.79, 6.66], [4.89, 1.94, 10.16]], "Zr": [[2.67, 5.06, 10.21], [3.27, 8.33, 1.38], [6.16, 0.07, 6.34], [1.56, 5.82, 2.78], [2.26, 6.02, 6.58], [0.3, 10.68, 5.19], [2.88, 2.75, 1.76], [0.85, 7.67, 9.51]]}}, "density": {"method": "The volume that VASP's r²SCAN+rVV10 gave after the learned potential's quench.", "known_error": "It was 4% from the measured density (root mean square) in 45 oxide glasses and dense films.", "g_per_cm3": 7.59}, "thermal_conductivity": {"method": "Calculated by the harmonic theory of Allen and Feldman, in r²SCAN+rVV10 without spin, by our plane-wave PAW DFT code. That relaxed the cell's atoms again at its volume, to 0.003 eV/Å, and found its force constants by perturbation theory, at 500 eV and Γ. They were interpolated to 4×4×4 wavevectors, with the long-ranged forces of the Born charges. A mode's diffusivity sums its couplings to the others by the heat flux, and we gave that sum's delta function a Gaussian's standard deviation of 1.1 meV, which is four spacings of the lower half of the modes. The modes have Bose–Einstein statistics, and the structure is frozen at every temperature. Anharmonicity, the long free paths of sound waves, any electrons' heat and a film's interfaces are left out.", "known_error": "It usually reads low, and it failed its check on films. For about 55 bulk oxide glasses at room temperature, it gave a median 0.8 of the measured value, and 0.65 to 1.1 for eight in ten. About a quarter of those were measured as diffusivities, which we multiplied by our own heat capacities. For 19 oxide and nitride films the median was 0.8 too, but that range was 0.5 to 1.6, and it predicted the changes between one laboratory's films no better than assuming none. In–Zn and In–Ga–Zn oxides read 0.45 to 0.75, and no oxide of Hf or Zr could be checked. Other temperatures are nearly unchecked, and the cold values can be much lower still, as Si₃N₄'s was at 100 K.", "at_300_k_w_per_m_k": 0.819, "along_x_y_and_z_at_300_k_w_per_m_k": [0.857, 0.793, 0.807], "by_temperature_w_per_m_k": {"100 K": 0.402, "150 K": 0.556, "200 K": 0.671, "250 K": 0.756, "300 K": 0.819, "400 K": 0.901, "500 K": 0.949, "600 K": 0.979}}, "dielectric_response": {"method": "Perturbation theory in r²SCAN+rVV10 by our DFT code, on a shifted 2×2×2 mesh, with the ions' part from the harmonic modes at Γ. One soft mode can dominate that part in a cell.", "known_error": "These weren't themselves checked against measurements. In 356 oxide cells both constants were a median 2% above those of a method in VASP, whose static constant erred by about 25% against measured oxides. That one was 1.6 to 1.8 times too high for five of nine films with much La or Zr, and only 0.4 to 0.6 of the four highest measured constants, those of Nb₂O₅, SrTa₂O₆, LaLuO₃ and a bismuth borate.", "electronic_dielectric_constant": 4.69, "static_dielectric_constant": 22.0, "mean_born_charges_e": {"O": -2.56, "Ta": 6.22, "Zr": 5.61}}, "run_times": ["r²SCAN+rVV10 relaxation, perturbation theory with a field and Allen–Feldman sums in our DFT code (101 atoms): 739 s on 16 vCPUs (AMD EPYC)."]}